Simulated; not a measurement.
{"formula": "SrRh2GeP", "space_group": "I4mm", "property": "optical response and colour of a metal", "method": {"name": "r²SCAN", "program": "dft", "known_error": "In our tests on 21 metals, its reflectance near 633 nm missed the measured one by 4 percentage points in the median, but by 19 to 28 in copper, TiN and AuAl₂, and in an earlier test by 38 in VN."}, "notes": ["The spectrum is that of independent particles, without local fields or spin–orbit coupling. The free electrons' damping isn't calculated, but taken as 0.1 eV. The transitions between bands are smeared by 0.1 eV, and their lifetimes, which would smooth peaks and dips, are left out.", "A reflectance is a flat surface's at normal incidence, and the colour is that of its mirror reflection in daylight. They and ε are means over polarisations. The film is free-standing and has that mean ε, and the sunlight is AM1.5G. The sphere is far smaller than the wavelength, and a value for a range is a mean over photon energy.", "The lowest plasmon is taken as the first energy at which ε₁ rises through zero with an ε₂ under 2, or under 5 if that zero is sharp. The strongest peak of energy loss can lie far higher. Over 8 eV ε₁ often grazes zero, so the plasmon can be many eV wide, and another zero could have counted. Its energy hasn't been tested against measurement."], "values": {"unscreened_plasma_energy_of_free_electrons_eV": 3.83, "least_unscreened_plasma_energy_over_polarisations_eV": 3.56, "polarisation_of_plasmon_and_onset": "across c", "lowest_plasmon_eV": 15.97, "interband_onset_eV": null, "reflectance_percent": {"450 nm": 42, "550 nm": 48, "633 nm": 52, "650 nm": 52}, "permittivity_at_633_nm": {"ε1": 0.25, "ε2": 16}, "interband_ε2": {"0.5 eV": 20, "0.75 eV": 29, "1 eV": 26, "1.25 eV": 17, "1.5 eV": 14, "2 eV": 14, "3 eV": 9.0, "5 eV": 6.2}, "colour_CIELAB": {"L*": 74, "a*": 1, "b*": 7, "C*": 7}, "sunlight_absorbed_by_an_opaque_piece_percent": 50, "daylight_through_a_10_nm_film_percent": 32, "width_of_hyperbolic_range_eV": 0.0, "absorption_of_a_small_sphere_in_water_um2_per_um3": {"400 to 700 nm": 20, "700 to 1350 nm": 7.2}, "mean_interband_ε2_from_800_to_2500_nm": 22}, "structure": {"cell": {"a": 4.009, "c": 11.915}, "sites": [["Sr", "2a", 0, 0, 0], ["Rh", "4b", 0, 0.5, 0.2364], ["Ge", "2a", 0, 0, 0.3555], ["P", "2a", 0, 0, 0.6382]], "relaxed_in": "r²SCAN", "starting_structure": "a calculated one from the Open Quantum Materials Database"}, "ground_state": {"method": "r²SCAN", "program": "dft", "energy_above_hull_meV_per_atom": 19, "magnetic_order": "none"}, "notes_on_the_results": {"notes": ["The free electrons' plasma energy is 3.83 eV (4.0 across c and 3.6 along c). The plasmon is given for light polarised across c, where the crystal conducts best. That polarisation's ε₁ first rises through zero at 0.75 eV, but with an ε₂ of 25 that is too damped to count as a plasmon. The lowest zero that is sharp, or has little loss, is the plasmon at 15.97 eV.", "Up to 8 eV, the mean ε₂ of the transitions between bands has local peaks of 30 at 0.8 eV and 18 at 1.8 eV. For light polarised across c, the ε₂ of the transitions between bands is already over 1 at 0.3 eV, the lowest energy that is looked at, so no onset is given. A clear window, in which it stays under 1 just above the plasmon, is looked for only where the plasmon lies under 5 eV.", "At 633 nm, by axis, ε is 3.3 + 18i across c and −5.8 + 12i along c. Depending on the polarisation, it reflects 49% across c and 57% along c, a contrast of 8 points.", "Between 0.5 and 5 eV, a small sphere of it in water absorbs with its most prominent peak at 3.04 eV, where its cross-section for each volume is 28 μm² per μm³ and ε is −0.50 + 11i for the polarisation that absorbs most. By 5 eV that cross-section has risen further, to 71. The sphere's plasmon needs ε₁ near −3.5 and a small ε₂.", "From 3.50 eV to 5.62 eV, ε₁ is negative for one polarisation and positive for another, and that is the widest of several such stretches. But to count as hyperbolic it has to be larger in size than ε₂ in both, and no such range is 0.05 eV wide. Within that stretch it comes nearest at 3.72 eV, where ε is −3.0 + 10i across c and 4.7 + 4.6i along c."]}, "run_times": {"this_property": ["r²SCAN single point with independent-particle optics (5 atoms, 800 k-points, 400-point k-mesh for the optics, 77 bands, k·p interpolation between the k-points): 53 s on 4 vCPUs (AMD EPYC)."]}}